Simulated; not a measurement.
{"series": "The ions of LaH₃₋ₙEtₙ, in the gas", "what_changes": "the number of H ligands that Et replaces, n", "about": "These values are gathered from the members' own records, and the series may have further members that aren't given here. A pair of members is compared in the methods that have both. The methods disagree on it if two put it in opposite orders, each by more than any stated margin, and it's otherwise too close to tell if one is within that margin. Signs are counted likewise. A percentage is null where the mean size is within the margin. Agreement between methods doesn't show that they're right.", "quantities": [{"quantity": "the vertical ionisation energy, in eV", "methods_and_checks": ["Single points in PySCF, in a triple-zeta basis with diffuse functions (quadruple zeta for CCSD(T)), on ωB97X-D3(BJ) structures, with a shared spin–orbit shift and, unless the value is vertical, zero-point energy. A member may never have been made. The check that follows covers only the members that are marked as within it. On 24 measured vertical ionisation energies of transition metals' compounds (d⁰ and d¹⁰ halides and oxides, metallocenes and two carbonyls), ωB97M-V is off by a mean of 0.22 eV (2.3%), which passes the limit of 5% that was set beforehand, as do its trends."], "members": [{"member": "LaH3", "ωB97M-V": 9.11, "PBE0-D3(BJ)": 8.78, "r²SCAN-D4": 8.6, "B2GP-PLYP-D3(BJ)": 8.99, "CCSD(T)": 9.01}, {"member": "LaHEt2", "note": "LaHEt2 has 2 further La–C contacts at a bonding distance (2.90 Å) and 2 further La–H contacts at a bonding distance (2.46 Å).", "ωB97M-V": 7.88, "PBE0-D3(BJ)": 7.56, "r²SCAN-D4": 7.36, "B2GP-PLYP-D3(BJ)": 7.78, "CCSD(T)": 7.85}, {"member": "LaEt3", "note": "LaEt3 has 3 further La–C contacts at a bonding distance (2.90 Å) and 3 further La–H contacts at a bonding distance (2.45 Å).", "ωB97M-V": 7.49, "PBE0-D3(BJ)": 7.16, "r²SCAN-D4": 6.94, "B2GP-PLYP-D3(BJ)": 7.38, "CCSD(T)": 7.45}], "agreement": {"margin": 0.05, "all methods": {"on_each_member's_sign": {"agree": 3, "disagree": 0}, "on_each_pair's_order": {"agree": 3, "disagree": 0}}, "PBE0-D3(BJ) against ωB97M-V": {"on_each_member's_sign": {"agree": 3, "disagree": 0}, "on_each_pair's_order": {"agree": 3, "disagree": 0}, "mean_difference": -0.327, "mean_absolute_difference_as_percent_of_the_mean_size": 4.0, "mean_absolute_difference_in_changes_between_members_as_percent_of_their_mean_size": 0.6}, "r²SCAN-D4 against ωB97M-V": {"on_each_member's_sign": {"agree": 3, "disagree": 0}, "on_each_pair's_order": {"agree": 3, "disagree": 0}, "mean_difference": -0.527, "mean_absolute_difference_as_percent_of_the_mean_size": 6.5, "mean_absolute_difference_in_changes_between_members_as_percent_of_their_mean_size": 2.5}, "B2GP-PLYP-D3(BJ) against ωB97M-V": {"on_each_member's_sign": {"agree": 3, "disagree": 0}, "on_each_pair's_order": {"agree": 3, "disagree": 0}, "mean_difference": -0.11, "mean_absolute_difference_as_percent_of_the_mean_size": 1.3, "mean_absolute_difference_in_changes_between_members_as_percent_of_their_mean_size": 1.2}, "CCSD(T) against ωB97M-V": {"on_each_member's_sign": {"agree": 3, "disagree": 0}, "on_each_pair's_order": {"agree": 3, "disagree": 0}, "mean_difference": -0.0567, "mean_absolute_difference_as_percent_of_the_mean_size": 0.7, "mean_absolute_difference_in_changes_between_members_as_percent_of_their_mean_size": 4.3}}}, {"quantity": "the adiabatic ionisation energy, in eV", "methods_and_checks": ["Single points in PySCF, in a triple-zeta basis with diffuse functions (quadruple zeta for CCSD(T)), on ωB97X-D3(BJ) structures, with a shared spin–orbit shift and, unless the value is vertical, zero-point energy. A member may never have been made. Each ion has the lowest form that any start reached. Other isomers weren't searched for, and may lie lower. The check that follows covers only the members that are marked as within it. On 23 measured adiabatic ionisation energies of transition metals' compounds (small oxides, carbonyls, Cp compounds and three monofluorides), ωB97M-V is off by a mean of 0.22 eV (2.9%), which passes the limit of 5% that was set beforehand, as do its trends."], "members": [{"member": "LaH3", "note": "LaH3⁺ has 1 new H–H contact at a bonding distance (0.77 Å). So this value isn't comparable with an intact ion's.", "ωB97M-V": 6.59, "PBE0-D3(BJ)": 6.5, "r²SCAN-D4": 6.47, "B2GP-PLYP-D3(BJ)": 6.43, "CCSD(T)": 6.52}, {"member": "LaHEt2", "note": "LaHEt2 has 2 further La–C contacts at a bonding distance (2.90 Å) and 2 further La–H contacts at a bonding distance (2.46 Å).", "ωB97M-V": 6.92, "PBE0-D3(BJ)": 6.84, "r²SCAN-D4": 6.73, "B2GP-PLYP-D3(BJ)": 6.84, "CCSD(T)": 6.91}, {"member": "LaEt3", "note": "LaEt3 has 3 further La–C contacts at a bonding distance (2.90 Å) and 3 further La–H contacts at a bonding distance (2.45 Å).", "ωB97M-V": 6.61, "PBE0-D3(BJ)": 6.49, "r²SCAN-D4": 6.4, "B2GP-PLYP-D3(BJ)": 6.52, "CCSD(T)": 6.61}], "agreement": {"margin": 0.05, "all methods": {"on_each_member's_sign": {"agree": 3, "disagree": 0}, "on_each_pair's_order": {"agree": 2, "disagree": 1}}, "PBE0-D3(BJ) against ωB97M-V": {"on_each_member's_sign": {"agree": 3, "disagree": 0}, "on_each_pair's_order": {"agree": 2, "disagree": 0, "too_close_to_tell": 1}, "mean_difference": -0.0967, "mean_absolute_difference_as_percent_of_the_mean_size": 1.4, "mean_absolute_difference_in_changes_between_members_as_percent_of_their_mean_size": 12.1}, "r²SCAN-D4 against ωB97M-V": {"on_each_member's_sign": {"agree": 3, "disagree": 0}, "on_each_pair's_order": {"agree": 2, "disagree": 0, "too_close_to_tell": 1}, "mean_difference": -0.173, "mean_absolute_difference_as_percent_of_the_mean_size": 2.6, "mean_absolute_difference_in_changes_between_members_as_percent_of_their_mean_size": 27.3}, "B2GP-PLYP-D3(BJ) against ωB97M-V": {"on_each_member's_sign": {"agree": 3, "disagree": 0}, "on_each_pair's_order": {"agree": 2, "disagree": 0, "too_close_to_tell": 1}, "mean_difference": -0.11, "mean_absolute_difference_as_percent_of_the_mean_size": 1.6, "mean_absolute_difference_in_changes_between_members_as_percent_of_their_mean_size": 24.2}, "CCSD(T) against ωB97M-V": {"on_each_member's_sign": {"agree": 3, "disagree": 0}, "on_each_pair's_order": {"agree": 2, "disagree": 0, "too_close_to_tell": 1}, "mean_difference": -0.0267, "mean_absolute_difference_as_percent_of_the_mean_size": 0.4, "mean_absolute_difference_in_changes_between_members_as_percent_of_their_mean_size": 21.2}}}, {"quantity": "the adiabatic electron affinity, in eV", "methods_and_checks": ["Single points in PySCF, in a triple-zeta basis with diffuse functions (quadruple zeta for CCSD(T)), on ωB97X-D3(BJ) structures, with a shared spin–orbit shift and, unless the value is vertical, zero-point energy. A member may never have been made. Each ion has the lowest form that any start reached. Other isomers weren't searched for, and may lie lower. The check that follows covers only the members that are marked as within it. On 36 measured adiabatic electron affinities of transition metals' compounds (mostly oxides and carbonyls, with only two halides), ωB97M-V is off by a mean of 0.20 eV (9.8%), which passes the limit of 12% that was set beforehand, as do its trends."], "members": [{"member": "LaH3", "ωB97M-V": 0.72, "PBE0-D3(BJ)": 0.86, "r²SCAN-D4": 0.91, "B2GP-PLYP-D3(BJ)": 0.81, "CCSD(T)": 0.85}, {"member": "LaHEt2", "note": "LaHEt2 has 2 further La–C contacts at a bonding distance (2.90 Å) and 2 further La–H contacts at a bonding distance (2.46 Å).", "ωB97M-V": 0.31, "PBE0-D3(BJ)": 0.43, "r²SCAN-D4": 0.46, "B2GP-PLYP-D3(BJ)": 0.41, "CCSD(T)": 0.49}, {"member": "LaEt3", "note": "LaEt3 has 3 further La–C contacts at a bonding distance (2.90 Å) and 3 further La–H contacts at a bonding distance (2.45 Å).", "ωB97M-V": 0.08, "PBE0-D3(BJ)": 0.18, "r²SCAN-D4": 0.19, "B2GP-PLYP-D3(BJ)": 0.18, "CCSD(T)": 0.27}], "agreement": {"margin": 0.05, "all methods": {"on_each_member's_sign": {"agree": 3, "disagree": 0}, "on_each_pair's_order": {"agree": 3, "disagree": 0}}, "PBE0-D3(BJ) against ωB97M-V": {"on_each_member's_sign": {"agree": 3, "disagree": 0}, "on_each_pair's_order": {"agree": 3, "disagree": 0}, "mean_difference": 0.12, "mean_absolute_difference_as_percent_of_the_mean_size": 32.4, "mean_absolute_difference_in_changes_between_members_as_percent_of_their_mean_size": 6.3}, "r²SCAN-D4 against ωB97M-V": {"on_each_member's_sign": {"agree": 3, "disagree": 0}, "on_each_pair's_order": {"agree": 3, "disagree": 0}, "mean_difference": 0.15, "mean_absolute_difference_as_percent_of_the_mean_size": 40.5, "mean_absolute_difference_in_changes_between_members_as_percent_of_their_mean_size": 12.5}, "B2GP-PLYP-D3(BJ) against ωB97M-V": {"on_each_member's_sign": {"agree": 3, "disagree": 0}, "on_each_pair's_order": {"agree": 3, "disagree": 0}, "mean_difference": 0.0967, "mean_absolute_difference_as_percent_of_the_mean_size": 26.1, "mean_absolute_difference_in_changes_between_members_as_percent_of_their_mean_size": 1.6}, "CCSD(T) against ωB97M-V": {"on_each_member's_sign": {"agree": 3, "disagree": 0}, "on_each_pair's_order": {"agree": 3, "disagree": 0}, "mean_difference": 0.167, "mean_absolute_difference_as_percent_of_the_mean_size": 45.0, "mean_absolute_difference_in_changes_between_members_as_percent_of_their_mean_size": 9.4}}}, {"quantity": "the peak of the total cross section for ionisation by electrons, in Å²", "methods_and_checks": ["The binary-encounter-Bethe (BEB) model, on PySCF's Hartree–Fock orbitals with its threshold moved to DFT's ionisation energy, or on G₀W₀'s levels from ωB97X-D3(BJ). Both have core potentials beyond Ne. On 1 measured peak cross section of a transition metal's compound, BEB on Hartree–Fock's levels is off by 0.30 Å² (2.0%), but that is too few to judge."], "members": [{"member": "LaH3", "BEB on Hartree–Fock's levels": 8.28, "BEB on G₀W₀'s levels": 8.7}, {"member": "LaHEt2", "note": "LaHEt2 has 2 further La–C contacts at a bonding distance (2.90 Å) and 2 further La–H contacts at a bonding distance (2.46 Å).", "BEB on Hartree–Fock's levels": 18.5, "BEB on G₀W₀'s levels": 20.3}, {"member": "LaEt3", "note": "LaEt3 has 3 further La–C contacts at a bonding distance (2.90 Å) and 3 further La–H contacts at a bonding distance (2.45 Å).", "BEB on Hartree–Fock's levels": 24.0, "BEB on G₀W₀'s levels": 26.7}], "agreement": {"BEB on G₀W₀'s levels against BEB on Hartree–Fock's levels": {"on_each_member's_sign": {"agree": 3, "disagree": 0}, "on_each_pair's_order": {"agree": 3, "disagree": 0}, "mean_difference": 1.64, "mean_absolute_difference_as_percent_of_the_mean_size": 9.7, "mean_absolute_difference_in_changes_between_members_as_percent_of_their_mean_size": 14.5}}}, {"quantity": "the mean static electronic polarisability, in Å³", "methods_and_checks": ["ωB97M-V without its VV10 term, in PySCF, with all electrons in x2c-TZVPPall and diffuse functions. The polarisability is the electronic part alone, from the dipole in small static fields. The check that follows covers only the members that are marked as within it. On 16 measured polarisabilities (of hydrides, halides, three metallocenes and OsO4), ωB97M-V is off by a mean of 0.31 Å³ (3.6%), which passes the limit of 6% that was set beforehand, as do its trends."], "members": [{"member": "LaH3", "ωB97M-V": 9.23}, {"member": "LaHEt2", "note": "LaHEt2 has 2 further La–C contacts at a bonding distance (2.90 Å) and 2 further La–H contacts at a bonding distance (2.46 Å).", "ωB97M-V": 16.4}, {"member": "LaEt3", "note": "LaEt3 has 3 further La–C contacts at a bonding distance (2.90 Å) and 3 further La–H contacts at a bonding distance (2.45 Å).", "ωB97M-V": 19.7}]}]}